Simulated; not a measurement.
{"fragment": "CHNH", "formula": "CH2N", "face": "TiSi(210)", "about": "Part of a network of reactions for the thermal atomic layer deposition of TiSi on itself. The slab was cut from the crystal at rev-vdW-DF2's lattice (a = 6.520, b = 3.632, c = 4.994 Å), and is 8.2 Å thick, with its lowest 56% of atoms held and Si outermost. In rev-vdW-DF2 it had the lowest surface energy of 38 endings of 9 low-index faces that aren't polar, each in its smallest cell, at chemical potentials midway between those of the film's equilibria with its two neighbouring solids. In rev-vdW-DF2's tests of this slab with Cl, CO and an adatom, a finer k-mesh than the energies' moved an energy of adsorption by up to 0.005 eV (0.3%), a wider cell (where the site was the same) by 0.006 eV (0.4%), and more held layers by 0.03 eV (1.6%), where the percentages are of those energies' mean size.", "method": "Plane-wave PAW DFT. rev-vdW-DF2 made the structures and vibrations, from starts that learned potentials proposed, and r²SCAN+rVV10, optB88-vdW and RPBE are single points on those structures. optB88-vdW is close kin to rev-vdW-DF2, so their agreement shows little, and RPBE has no dispersion, so it binds large fragments too weakly. A star marks what is adsorbed. Each fragment is alone in its cell on a clean face, where a film that grows is crowded and rough. Energies are electronic, with no zero-point energy unless they say so. The slab is Ti32Si32, with its lowest 36 atoms held, in a cell of 0.97 nm² by 22.5 Å, with a dipole correction. Its k-mesh is 2×2 shifted for structures and 3×3 shifted for energies, which are extrapolated from a Gaussian smearing of 0.2 eV. Each energy had a search for lower electronic states. rev-vdW-DF2's also tested for a magnet, and the other methods have spin only where it found one. Free molecules and solids were relaxed in rev-vdW-DF2 too, in cells and meshes of their own, and each method has one cutoff for them and the slab. Atoms count as bonded within 1.22 times the sum of their covalent radii plus 0.1 Å, and hollows of different stacking aren't told apart. Wavenumbers are with the slab held still, so by the reduced mass the stretch of a bond to one of its atoms is too low, by up to about half where that atom is much the lighter.", "search": "The learned potential PET-MAD relaxed 40 starts, which were made by docking it at random sites. It then tried 16 changes to the lowest. Another learned potential relaxed 96 more starts. DFT relaxed 5 of the proposed structures.", "known_errors": ["Against 9 binding energies of H, O and small molecules on Ru, Rh and Ir, derived from measurements, the mean absolute error was 0.33 eV (29% of the mean size) in rev-vdW-DF2, 0.49 (43%) in r²SCAN+rVV10, 0.33 (29%) in optB88-vdW and 0.29 (25%) in RPBE. In rev-vdW-DF2, all of them were too strong. RPBE's error is mostly that of NH₃ and two alkanes, which it binds too weakly or not at all. In rev-vdW-DF2, 7 differences between them of over 0.2 eV (0.61 on average) were 25% off, and 100% had the right sign. So rev-vdW-DF2 missed our pass mark (0.2 eV and 25%, with differences under 50% off and 85% right in sign). Trends between faces are barely tested. No measured case had a halogen, a precursor or a large ligand, or was on Mo or a compound.", "A random 75 early fragments were searched again, about three times as hard and from another seed. In rev-vdW-DF2 that found a state over 0.1 eV lower (3% of a mean formation energy) in 6 of them, by at most 0.8 eV. The larger ones among them had had about 50 to 65 starts on PET-MAD, where later ones have 112."], "formation_energy_eV": {"reaction": "CH4(g) + NH3(g) → CHNH* + 2.5 H2(g)", "rev-vdW-DF2": 1.09, "r²SCAN+rVV10": 1.33, "optB88-vdW": 1.06, "RPBE": 1.94, "range": "0.88 eV, 65% of their mean size (0.27 eV without RPBE)", "signs": "agree"}, "in_rev-vdW-DF2": {"bonded": "C to 1 Si and 1 Ti; N to 2 Ti", "bonds_to_the_slab_Å": {"C1–Si(s)": [1.84], "C1–Ti(s)": [2.22], "N3–Ti(s)": [2.09, 2.28]}, "own_bonds_Å": {"C1–H2": 1.1, "C1–N3": 1.38, "N3–H4": 1.03}, "bader_charge_e": -1.34, "bader_charges_e": {"C1": -0.53, "H2": 0.05, "N3": -1.22, "H4": 0.36}, "work_function_eV": {"clean": 4.59, "with_it": 4.26}, "d_band_centre_of_the_bonded_atoms_when_clean_eV": 1.05, "largest_move_of_a_slab_atom_Å": 0.35, "wavenumbers_cm-1": "239 275 351 427 591 629 760 1082 1195 1291 3017 3346", "poses_and_their_eV_above_it_on_the_structures_mesh": [["C to 1 Si and 1 Ti; N to 2 Ti", 0.0], ["C to 1 Si and 1 Ti; N to 2 Ti", 0.08], ["C to 1 Si and 2 Ti; N to 1 Ti", 0.17], ["C to 2 Ti; N to 1 Si and 1 Ti", 0.26], ["C to 1 Si and 2 Ti; N to 1 Si and 2 Ti", 0.35]], "structure_Å": "C1 0.00 0.00 1.32; H2 -0.40 0.27 2.31; N3 0.25 -1.32 1.00; H4 -0.09 -2.02 1.67; Ti(s) -1.40 -0.46 -0.33; Si(s) 0.67 1.18 0.07; Ti(s) 1.29 -1.72 -0.76"}, "run_times": ["a search for a fragment's poses with the learned potential PET-MAD (68 atoms): 117 s on 16 vCPUs (AMD EPYC).", "relaxations with a learned potential, and not DFT (68 atoms): 17 s on one shared H100.", "rev-vdW-DF2 relaxation of a slab, 6 runs (64 to 68 atoms): 52 to 179 s each on 16 vCPUs (AMD EPYC, Intel Xeon).", "rev-vdW-DF2 single point on a slab, with a search for lower electronic states, 3 runs (64 to 68 atoms): 15 to 281 s each on 16 vCPUs (AMD EPYC, Intel Xeon).", "r²SCAN+rVV10 single point on a slab, with a search for lower electronic states, 2 runs (64 to 68 atoms): 102 to 273 s each on 16 vCPUs (AMD EPYC, Intel Xeon).", "optB88-vdW single point on a slab, with a search for lower electronic states, 2 runs (64 to 68 atoms): 35 to 37 s each on 16 vCPUs (AMD EPYC, Intel Xeon).", "RPBE single point on a slab, with a search for lower electronic states, 2 runs (64 to 68 atoms): 50 to 58 s each on 16 vCPUs (Intel Xeon).", "rev-vdW-DF2 force constants of an adsorbate by finite differences in the DFT code (68 atoms): 597 s on 16 vCPUs (Intel Xeon)."]}